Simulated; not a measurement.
{"formula": "ZnMoO4·H2O", "space_group": "C2/c", "property": "Bader charges", "method": {"name": "r²SCAN, with Bader's analysis of the density", "program": "our DFT code", "known_error": "In our tests on over 100 crystals, our DFT code's and VASP's mean charges of an element differed by 0.01 e in the median, and by about 0.3 e at most, in perchlorates, where our DFT code's match a calculation with all the electrons."}, "notes": ["Sites are numbered by element in the order of the structure's list, and are given only where an element's atoms differ by 0.05 e or more.", "A Bader charge is not an oxidation state: in a salt it's usually smaller, and in an alloy it also counts how the atoms share the space.", "Our own script averages the atoms' charges, and gives any maximum of the density on a bond between two like atoms of a non-metal or metalloid to those atoms.", "The remaining notes are on the crystal's structure and ground state.", "In a wide-gap oxide of Ti, V, Nb, Ta, Mo or W, the gap in r²SCAN is typically 0 to 15% below the measured edge of absorption, by our tests."], "values": {"mean_charges_e": {"Zn": 1.46, "Mo": 2.73, "O": -1.09, "H": 0.64}, "charges_of_unlike_sites_e": {"O1": -1.23, "O2": -1.07, "O3": -1.05}, "mean_basin_volumes_Å3": {"Zn": 8.9, "Mo": 11.0, "O": 16.7, "H": 2.0}}, "structure": {"cell": {"a": 7.157, "b": 8.544, "c": 8.022, "beta": 118.54}, "sites": [["Zn", "4a", 0, 0, 0], ["Mo", "4e", 0, 0.3195, 0.25], ["O", "4e", 0, 0.8725, 0.25], ["O", "8f", 0.1212, 0.2034, 0.1449], ["O", "8f", 0.2014, 0.4356, 0.4254], ["H", "8f", 0.1243, 0.1973, 0.8036]], "relaxed_in": "r²SCAN", "starting_structure": "a calculated one from the Open Quantum Materials Database"}, "ground_state": {"method": "r²SCAN", "program": "our DFT code", "energy_above_hull_meV_per_atom": 9, "magnetic_order": "none"}, "run_times": {"this_property": ["Our DFT code, r²SCAN single point with Bader charges (18 atoms, 175 k-points): 10 s on 16 vCPUs (Intel Xeon)."]}}